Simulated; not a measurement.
{"formula": "K2Yb2BiP", "space_group": "P4mm", "property": "spin–orbit splittings at the band edges", "method": {"name": "r²SCAN with spin–orbit coupling", "program": "dft", "known_error": "In our tests on 11 semiconductors with no atom heavier than tellurium, r²SCAN's split-off energies were typically 5% under the measured ones (in Carrier and Wei, arXiv:cond-mat/0403409), while its gaps are usually too narrow, and its spin splittings have had only one test against measurement (Sakano et al., arXiv:1205.3005)."}, "notes": ["The bands, and so the gap, were made self-consistent with spin–orbit coupling, with no atom moved.", "The remaining notes are on the crystal's structure and ground state.", "r²SCAN binds trivalent Yb too weakly, by about 0.6 eV for each Yb atom beyond its usual error, and divalent YbCl₂ by 0.4, in our tests against measurement.", "r²SCAN puts ytterbium's filled 4f states too high, so the real gap may be much wider than r²SCAN's.", "With spin–orbit coupling a gap in r²SCAN+rVV10 is usually too narrow, so it needn't be nearer the real one than the gap without."], "structure": {"cell": {"a": 5.062, "c": 8.076}, "sites": [["K", "1a", 0, 0, 0], ["K", "1b", 0.5, 0.5, 0.2552], ["Yb", "2c", 0.5, 0, 0.6554], ["Bi", "1a", 0, 0, 0.4217], ["P", "1b", 0.5, 0.5, 0.818]], "relaxed_in": "r²SCAN+rVV10", "starting_structure": "a calculated one from the Open Quantum Materials Database"}, "values": {"r²SCAN_gap_without_the_coupling_eV": 0.11, "r²SCAN_gap_with_the_coupling_eV": 0.0}, "ground_state": {"method": "r²SCAN+rVV10", "program": "dft", "energy_above_hull_meV_per_atom": 132, "magnetic_order": "none"}, "notes_on_the_results": {"notes": ["With the coupling any gap is under 0.05 eV in this functional, so there are no band edges to tell of.", "The remaining notes are on the crystal's structure and ground state.", "Spin–orbit coupling takes the ground state's density of states at the Fermi level from 0.00 to 9.39 per eV per atom."]}, "run_times": {"this_property": ["r²SCAN single point, 2 runs (6 atoms): 10 s (75 k-points) and 19 s (192 k-points) on 4 vCPUs (Intel Xeon).", "r²SCAN single point with band energies, 2 runs (6 atoms, 100 k-points): 17 s (bands at 20 k-points) and 30 s (bands at 73 k-points) on 4 vCPUs (Intel Xeon).", "r²SCAN+SOC single point with band energies (6 atoms, 72 k-points, with a search for the band edges over many further k-points): 46 s on 16 vCPUs (Intel Xeon).", "Together these used 17 vCPU-minutes."]}}